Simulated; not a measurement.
{"material": "amorphous Hf₀.₆Y₀.₄O₁.₈ on GaN", "family": "amorphous insulators on GaN and silicon carbide", "design": {"channel": "GaN", "host": "Hf", "guest": "Y", "share": 0.4, "nitrogen": 0}, "what": "one cell of amorphous Hf₀.₆Y₀.₄O₁.₈", "formula": "Hf21Y14O63", "method": "Quenched from the melt with the learned potential PET-MAD, which also gave the vibrations, and relaxed with its cell in r²SCAN (our DFT code). The gap with vibrations is from one snapshot, so its difference from the gap at rest is noisy. A gap is at Γ. It passes over one filled level for every 20 anions, and up to as many empty ones that are spread over fewer than ten atoms. The optical permittivity is from r²SCAN in VASP.", "check_against_measurements": {"summary": "Barriers for holes were compared with 18 photoemission values from three groups, mostly of simple oxides on GaN. A change of insulator within one group's values was 0.63 eV off, against 1.03 eV for predicting no change, but among the metal oxides alone it was hardly better than predicting no change. Barriers for electrons failed the same check (1.6 eV off, no better than no change), and oxynitrides, the interface's own dipole and the other properties are unchecked.", "properties": {"barrier for holes": {"bar": "missed, with an error in a change of 0.63 eV, where 0.5 was allowed and predicting no change gives 1.03", "least_change_taken_as_resolved": "0.65 eV"}}, "failed": {"barrier for electrons": "an error in a change of 1.63 eV, against a bar of 0.50 and 1.60 for predicting no change"}}, "known_limit": "Against 12 measured cases on GaN and SiC, ten of this method's conduction edges were within about 0.8 eV, as often high as low. MgO's was about 3 eV too low, and that of an oxide of Al and Ti 1.5 eV too high. So a change in the barrier for electrons between insulators was no better than predicting none.", "caveats": ["By our own rule, a cell is partly crystallised if its cations' strongest Bragg peak is over half a perfect crystal's. Glassy ones have 0.15 to 0.4 of it, and some lie between.", "The hybrid's gaps of these glasses can miss those of real films by about 2 eV either way. Silica's is 9.9 eV against a measured 8.9 (Afanas'ev and Stesmans, 2000), and MgO's barriers on GaN are 2.3 eV for holes and 0.1 for electrons, against a measured 1.2 and 2.8 (Supardan and colleagues, 2019)."], "quench_ps": 13.8, "partly_crystallised": false, "density_g_cm3": 7.537, "optical_permittivity_zz": 3.978, "gap_ev": {"r2scan": 4.661, "hse06": 5.675, "dielectric_dependent_pbe0": 6.43, "dielectric_dependent_pbe0_with_vibrations": 6.273}, "cations": {"Hf": {"anions_around": 6.333, "median_bond_angstrom": 2.103}, "Y": {"anions_around": 7.071, "median_bond_angstrom": 2.303}}, "largest_force_left_ev_angstrom": 0.025, "structure_from_learned_potential": {"lattice_angstrom": [[11.003, 0.0, 0.0], [0.0, 11.003, 0.0], [0.0, 0.0, 11.003]], "sites_fractional": [["O", 0.5706, 0.1778, 0.6187], ["Y", 0.1325, 0.219, 0.4457], ["O", 0.1798, 0.8427, 0.9341], ["O", 0.5582, 0.4043, 0.522], ["Hf", 0.3294, 0.7415, 0.8586], ["Y", 0.0699, 0.745, 0.6004], ["O", 0.2017, 0.4337, 0.3933], ["Y", 0.4268, 0.241, 0.8392], ["O", 0.5966, 0.1413, 0.8787], ["O", 0.2563, 0.8071, 0.6956], ["Hf", 0.6647, 0.0347, 0.2685], ["O", 0.7654, 0.5625, 0.9134], ["O", 0.8136, 0.0508, 0.8546], ["O", 0.3316, 0.5053, 0.6284], ["O", 0.48, 0.6274, 0.4655], ["Hf", 0.8938, 0.733, 0.3179], ["Hf", 0.9493, 0.0064, 0.1709], ["Hf", 0.6736, 0.0659, 0.7271], ["O", 0.442, 0.3682, 0.0385], ["Hf", 0.3629, 0.4199, 0.4601], ["O", 0.769, 0.0188, 0.1063], ["O", 0.8102, 0.6755, 0.1747], ["Y", 0.1814, 0.0297, 0.6823], ["Hf", 0.8885, 0.4396, 0.9608], ["O", 0.2177, 0.5943, 0.8697], ["O", 0.122, 0.3234, 0.6283], ["O", 0.9861, 0.6273, 0.9926], ["O", 0.0449, 0.0452, 0.3296], ["O", 0.7986, 0.1664, 0.3433], ["Y", 0.943, 0.2445, 0.7109], ["O", 0.2501, 0.0339, 0.4871], ["O", 0.6375, 0.9004, 0.6757], ["Hf", 0.2919, 0.4757, 0.0122], ["O", 0.4645, 0.6912, 0.7264], ["O", 0.9215, 0.1854, 0.1035], ["O", 0.5346, 0.4234, 0.8113], ["O", 0.3318, 0.0517, 0.2119], ["O", 0.2061, 0.3499, 0.1307], ["O", 0.7986, 0.1314, 0.6139], ["Y", 0.2103, 0.9188, 0.3233], ["Hf", 0.6915, 0.2467, 0.4895], ["Hf", 0.3636, 0.7452, 0.5574], ["Hf", 0.599, 0.5264, 0.3448], ["O", 0.7391, 0.3581, 0.0761], ["O", 0.1125, 0.0342, 0.0794], ["O", 0.4162, 0.6188, 0.9873], ["Y", 0.4961, 0.7687, 0.1197], ["O", 0.6897, 0.6041, 0.6499], ["Hf", 0.8272, 0.722, 0.0057], ["Y", 0.1225, 0.2221, 0.9925], ["O", 0.9067, 0.7965, 0.4994], ["O", 0.6884, 0.0004, 0.4576], ["O", 0.7271, 0.3939, 0.3485], ["O", 0.0239, 0.565, 0.6567], ["O", 0.4521, 0.4141, 0.3032], ["O", 0.8212, 0.2887, 0.874], ["O", 0.0274, 0.9018, 0.7032], ["Y", 0.5917, 0.4973, 0.0059], ["Hf", 0.85, 0.3115, 0.2316], ["O", 0.8453, 0.8024, 0.8328], ["O", 0.0318, 0.1143, 0.5749], ["O", 0.2609, 0.3602, 0.868], ["Hf", 0.4278, 0.09, 0.5198], ["O", 0.3647, 0.1065, 0.6958], ["O", 0.1882, 0.5834, 0.1364], ["O", 0.9831, 0.5776, 0.3653], ["O", 0.9572, 0.4301, 0.1304], ["Hf", 0.2878, 0.9785, 0.0466], ["Y", 0.427, 0.2348, 0.1987], ["O", 0.9517, 0.8661, 0.0354], ["O", 0.5756, 0.8756, 0.2722], ["O", 0.7321, 0.6492, 0.4047], ["O", 0.0317, 0.3865, 0.858], ["O", 0.8356, 0.9149, 0.2957], ["Y", 0.854, 0.5368, 0.5377], ["O", 0.0616, 0.108, 0.8319], ["Hf", 0.5293, 0.5178, 0.6646], ["O", 0.0493, 0.8066, 0.2367], ["Y", 0.6346, 0.8201, 0.4675], ["O", 0.4167, 0.874, 0.9544], ["O", 0.2153, 0.7572, 0.4587], ["O", 0.5407, 0.1573, 0.3733], ["O", 0.0032, 0.3192, 0.3284], ["O", 0.4461, 0.8929, 0.5066], ["Hf", 0.0936, 0.4686, 0.2537], ["Hf", 0.7346, 0.171, 0.0002], ["Y", 0.663, 0.7465, 0.7872], ["Hf", 0.1589, 0.4592, 0.7375], ["O", 0.5698, 0.5929, 0.1852], ["Hf", 0.9601, 0.9443, 0.8631], ["O", 0.5999, 0.1628, 0.1388], ["O", 0.8178, 0.3542, 0.5777], ["O", 0.2816, 0.8181, 0.1562], ["O", 0.642, 0.7472, 0.9849], ["Hf", 0.1121, 0.7398, 0.0744], ["O", 0.3376, 0.2462, 0.4696], ["Y", 0.8942, 0.0067, 0.4756], ["O", 0.3125, 0.1411, 0.971]]}, "structure_after_r2scan": {"lattice_angstrom": [[11.135, 0.114, 0.075], [0.114, 10.898, -0.23], [0.075, -0.23, 10.901]], "sites_fractional": [["O", 0.5672, 0.1736, 0.6217], ["Y", 0.1325, 0.2166, 0.4469], ["O", 0.1766, 0.8498, 0.925], ["O", 0.5564, 0.3959, 0.523], ["Hf", 0.3277, 0.7381, 0.8555], ["Y", 0.0727, 0.7349, 0.5787], ["O", 0.2044, 0.448, 0.4008], ["Y", 0.4249, 0.2419, 0.8412], ["O", 0.5975, 0.1451, 0.8807], ["O", 0.2525, 0.7975, 0.6918], ["Hf", 0.6668, 0.0354, 0.2665], ["O", 0.7574, 0.5673, 0.9203], ["O", 0.8131, 0.0482, 0.8528], ["O", 0.3321, 0.498, 0.6382], ["O", 0.4782, 0.6196, 0.4684], ["Hf", 0.8937, 0.7314, 0.3134], ["Hf", 0.9496, 0.0051, 0.1713], ["Hf", 0.6748, 0.0662, 0.7266], ["O", 0.4424, 0.3617, 0.038], ["Hf", 0.3641, 0.422, 0.4597], ["O", 0.7714, 0.0135, 0.103], ["O", 0.8135, 0.6616, 0.1713], ["Y", 0.1788, 0.0299, 0.6818], ["Hf", 0.8862, 0.4465, 0.9681], ["O", 0.2091, 0.603, 0.8914], ["O", 0.1258, 0.3204, 0.6324], ["O", 0.9786, 0.6241, 0.9883], ["O", 0.0429, 0.0425, 0.3325], ["O", 0.8003, 0.1679, 0.3403], ["Y", 0.9414, 0.2477, 0.7153], ["O", 0.2501, 0.0327, 0.4829], ["O", 0.6446, 0.8964, 0.6744], ["Hf", 0.2949, 0.4764, 0.0198], ["O", 0.4647, 0.6939, 0.7238], ["O", 0.919, 0.1809, 0.1043], ["O", 0.5346, 0.4201, 0.8123], ["O", 0.3374, 0.0449, 0.2074], ["O", 0.2163, 0.3464, 0.141], ["O", 0.7989, 0.1335, 0.619], ["Y", 0.2079, 0.9152, 0.314], ["Hf", 0.6907, 0.2432, 0.4942], ["Hf", 0.3676, 0.7514, 0.5536], ["Hf", 0.6001, 0.5286, 0.3429], ["O", 0.7424, 0.3634, 0.0881], ["O", 0.1142, 0.039, 0.0895], ["O", 0.4202, 0.6148, 0.9834], ["Y", 0.4925, 0.7731, 0.1192], ["O", 0.6871, 0.5971, 0.6522], ["Hf", 0.8216, 0.7313, 0.0094], ["Y", 0.1157, 0.2253, 0.9995], ["O", 0.9056, 0.8004, 0.4959], ["O", 0.6926, 0.01, 0.4586], ["O", 0.7357, 0.4026, 0.3589], ["O", 0.0269, 0.5649, 0.6545], ["O", 0.457, 0.415, 0.302], ["O", 0.8202, 0.2911, 0.8806], ["O", 0.028, 0.8969, 0.6915], ["Y", 0.5913, 0.4874, 0.0074], ["Hf", 0.8552, 0.3138, 0.2371], ["O", 0.8437, 0.797, 0.8307], ["O", 0.0323, 0.1147, 0.5774], ["O", 0.2574, 0.3653, 0.8737], ["Hf", 0.4239, 0.0951, 0.5157], ["O", 0.355, 0.1184, 0.6893], ["O", 0.1828, 0.5825, 0.1405], ["O", 0.9875, 0.5836, 0.3723], ["O", 0.97, 0.4194, 0.1287], ["Hf", 0.2835, 0.9797, 0.0402], ["Y", 0.4251, 0.2327, 0.2014], ["O", 0.9567, 0.8662, 0.0291], ["O", 0.5768, 0.8785, 0.2735], ["O", 0.7311, 0.6535, 0.4042], ["O", 0.0273, 0.3896, 0.8581], ["O", 0.8352, 0.9128, 0.2927], ["Y", 0.849, 0.5331, 0.5351], ["O", 0.0568, 0.1058, 0.8364], ["Hf", 0.5285, 0.5136, 0.6677], ["O", 0.0468, 0.8014, 0.2285], ["Y", 0.6394, 0.8291, 0.4695], ["O", 0.4148, 0.872, 0.946], ["O", 0.2267, 0.759, 0.4469], ["O", 0.5434, 0.1582, 0.3731], ["O", 0.0063, 0.3232, 0.335], ["O", 0.4508, 0.8989, 0.5115], ["Hf", 0.0995, 0.4681, 0.2586], ["Hf", 0.736, 0.1687, 0.0027], ["Y", 0.6596, 0.7465, 0.7918], ["Hf", 0.1552, 0.4608, 0.7416], ["O", 0.5678, 0.5972, 0.1855], ["Hf", 0.9592, 0.9382, 0.8543], ["O", 0.602, 0.1631, 0.1392], ["O", 0.8174, 0.3527, 0.5822], ["O", 0.278, 0.8127, 0.1419], ["O", 0.6437, 0.7699, 0.9919], ["Hf", 0.1113, 0.7328, 0.0577], ["O", 0.3347, 0.2457, 0.449], ["Y", 0.8972, 0.0062, 0.4777], ["O", 0.3041, 0.1395, 0.964]]}, "run_times": ["r²SCAN and HSE06 on the channel's crystal in our DFT code (4 atoms): 11 s on 16 vCPUs (Intel Xeon).", "melt, quench and vibrations of the glass with PET-MAD, 6 runs (98 atoms): 840 to 2,574 s each on 4 vCPUs (AMD EPYC, Intel Xeon).", "r²SCAN relaxation of the glass in our DFT code, 6 runs (98 atoms): 110 to 1,325 s each on 16 vCPUs (AMD EPYC, Intel Xeon).", "levels of the glass in our DFT code, once with HSE06 and twice with dielectric-dependent PBE0, 6 runs (98 atoms): 412 to 1,794 s each on 16 vCPUs (AMD EPYC, Intel Xeon).", "melt and quench of the insulator on the channel with PET-MAD, 10 runs (275 atoms): 1,444 to 4,737 s each on 16 vCPUs (AMD EPYC).", "r²SCAN relaxation of the stack in our DFT code, 10 runs (365 atoms): 438 to 1,143 s each on 16 vCPUs (AMD EPYC, Intel Xeon)."]}